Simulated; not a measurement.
{"subject": "A step of wet etching: the Si–O bond of SiF₂–O in the ring SiF₂O(SiH₂O)₂, attacked in water by F⁻, with 3 further water molecules", "context": "The cluster is a free molecule that stands for one site of strained SiO₂, with no lattice to hold it. The etchant is met in ammonium fluoride and buffered HF. Clusters and etchants are crossed systematically, so this needn't be a workable etch, and one step's rate isn't a film's etch rate.", "cluster_smiles": "F[Si:1]1(F)O[SiH2]O[SiH2][O:2]1", "etchant_smiles": "[F-:3]", "numbered_atoms": "1 is the centre, 2 leaves it, and 3 or an atom like it attacks. Protons on N, O, S and halogens are free to move, so the names are of the starting forms.", "total_charge": -1, "method": {"search": "A learned potential (OrbMol-v2), with a correction for the solvent that we fitted to DFT, searched at random for the complexes, intermediates and saddles, with protons passing directly or by way of the other molecules. It kept only paths on which the named etchant breaks the named bond, though a water may bind the centre too, and which leave the cluster's other bonds whole. So an attack by another of the molecules, on another bond or on a capping group may be faster. Most of that search ran on a quicker network that we taught to copy the potential, which then refined the lowest. All structures are closed shells, so no path by way of radicals, or of the solid's own electrons and holes, was searched.", "structures_and_vibrations": "B3LYP-D4 in PySCF, in a C-PCM continuum of water with SMD's radii (but at least 2 Å for metals), then converged the lowest candidates, followed each saddle downhill to both its ends by relaxations in short steps, and gave the vibrations, by differences of its forces. Its basis is def2-SVP on H to F, and def2-TZVP on heavier atoms without the main groups' f functions, with diffuse functions on N, chalcogens and halogens. Every structure, vibration and energy here is from DFT or beyond. ", "energies": "Final energies are single points by PySCF, in the def2-TZVPD basis with density fitting, in SMD's continuum of water at 25 °C, with SMD18's radii for Br and I and at least 2 Å for each metal. Elements past Kr have def2's scalar-relativistic core potentials, and there is no other relativity, no spin–orbit coupling and no counterpoise correction. The second continuum is C-PCM, with 1.2 times the van der Waals radii (1.32 Å for H, and at least 2.4 Å for metals) and no surface tensions. The values in a vacuum are on the same structures. There most ions with two or more negative charges don't bind their last electrons, which only the basis holds in. CCSD(T) is a composite estimate of its basis limit in a vacuum, with ωB97M-V's solvation energy added: Hartree–Fock in quadruple zeta, MP2's correlation extrapolated from triple and quadruple zeta (both by PySCF), and Psi4's DLPNO-CCSD(T) less its local MP2 in triple zeta, with its normal cut-offs, but for a tight one on pairs and looser ones on triples. The bases are jun-cc-pV(n+d)Z for H, B to F and Al to Cl, cc-pwCVnZ for the d block, and aug-cc-pwCVnZ less its highest diffuse shell for the heavier p block, with core potentials from Cu on. The d block's outer cores and the heavier p block's d shells are correlated, and other cores are frozen. On 14 small reactions of ours, the local approximation was 0.014 eV (0.6% of their mean size) from canonical CCSD(T) on average, and at most 0.04 eV (3%), and bound every complex a little too weakly.", "charges_and_bond_orders": "Charges, Wiberg's bond orders (both in intrinsic atomic orbitals) and frontier levels are ωB97M-V's in SMD. Atoms are numbered by their lines in that point's own structure, and angles are in degrees.", "free_energies": "A free energy adds to each method's energy the zero-point and thermal terms of a rigid rotor and harmonic oscillator, with Grimme's free-rotor entropy for soft modes, at 1 mol/L. Each state is the lowest arrangement that was found for it, with no symmetry number or entropy of conformers, so values are for one bond. Changes of conformer and of hydrogen bonds, the moves of protons away from an intermediate's centre or within the reactants' and products' complexes, and a metal's uptake of water are all taken to be fast.", "barriers_and_rates": "The barrier is the largest rise in free energy along the path, from the separate reactants, their complex, or any intermediate that is reached before that rise's top. B3LYP-D4, with estimated thermal terms, judges which minima off the path are so reached. But where such a minimum seemed deep enough to raise the barrier, and its way in lay within about 30 kJ/mol of that top, ωB97M-V at 25 °C settles it for all methods. Every method's barrier is along the path that is lowest by ωB97M-V, which needn't be its own lowest. Rates are Eyring's, with no tunnelling or recrossing. The continuum is that of pure water at 25 °C at every temperature, which is a rough stand-in for a hot or concentrated bath, and its own entropy is counted in the energy. Bringing molecules together costs a gas's entropy here, so a barrier from the separate reactants probably grows too fast with temperature, by roughly 15 kJ/mol in 100 K, and these rates give no reliable activation energy."}, "known_errors": "These calculations missed their check against measurements, in every method. On 31 measured rates of molecules in water, ωB97M-V's barriers are 13 kJ/mol (17%) off on average, which is over a hundredfold in rate. It orders 49 of 53 clearly different pairs of molecules' rates rightly, but its differences are about as far off as the measured ones are large. Against 19 etch rates of Si, Ge and their compounds, each taken as one site's barrier, it's 27 kJ/mol (30%) off, and orders only 16 of 21 clear pairs rightly, so it doesn't predict selectivities. Its 22 activation energies are 30 kJ/mol (51%) too low on average. No molecule tested an oxidation, fluoride's attack on Si, or any bond of Si or Ge but Si–O, and nothing tested HfO₂, ZrO₂, a low-k film or any III–V compound but AlN. For Si–O bonds, ωB97M-V's barriers are 13 kJ/mol (19%) too high on average for four methylsiloxanes with H₃O⁺ and OH⁻, but 30 (30%) too low against six etch rates of silica. In our own tests, three new searches in place of the one, with an earlier and less thorough way of following them up, moved 102 barriers by 4 kJ/mol (6%) on average, 13 of them by over 10, and by at most 26. Converging and vibrating the structures again in a triple-zeta basis on every atom moved 21 smaller cases' barriers by 1.2 kJ/mol (1.4%) on average, and by at most 4. The forces leave out the grid's response. Adding it, on a finer grid, moved 34 structures' free energies by 0.3 kJ/mol on average (0.4% of a typical barrier), and by at most 3.", "separate_reactants": {"about": "The zero of every level is the cluster alone at 1 mol/L, and the etchant together with its waters at 1 mol/L, each in the continuum.", "cluster": {"centre": "Si2", "centre's_charge": 2.08, "centre's_neighbours": [{"atoms": "Si2–O8", "group": "O(Si), which leaves", "length_ang": 1.611, "bond_order": 0.76, "charge": -1.02, "hydrogen_bonds_accepted": 0}, {"atoms": "Si2–F1", "group": "F", "length_ang": 1.589, "bond_order": 0.66, "charge": -0.57, "hydrogen_bonds_accepted": 0, "angle_from_the_leaving_atom": 111}, {"atoms": "Si2–F3", "group": "F", "length_ang": 1.589, "bond_order": 0.66, "charge": -0.57, "hydrogen_bonds_accepted": 0, "angle_from_the_leaving_atom": 111}, {"atoms": "Si2–O4", "group": "O(Si)", "length_ang": 1.611, "bond_order": 0.76, "charge": -1.02, "hydrogen_bonds_accepted": 0, "angle_from_the_leaving_atom": 110}], "highest_filled_eV": -11.112, "lowest_empty_eV": 0.717}, "etchant_with_its_waters": {"molecules": "F⁻ + 3 H₂O", "highest_filled_eV": -11.043, "imaginary_modes_counted_as_real_per_cm": ["44i"]}}, "mechanism": "associative: the centre takes a new group, and the bond breaks afterwards", "lowest_path_found": [{"point": "saddle 1", "what": "Between the two ends of its descents, Si2–F9 forms.", "unstable_mode_per_cm": "112i", "that_mode_mostly_changes": ["Si2–F9"], "free_energy_at_25_C_kJ_per_mol": {"ωB97M-V": 6.8, "PBE0-D3(BJ)": 19.1, "r²SCAN-D4": 6.9, "LC-ωPBE-D3(BJ)": 14.7, "CCSD(T)": 16.0, "ωB97M-V in C-PCM": 12.8}, "energy_without_thermal_terms_by_ωB97M-V_kJ_per_mol": -52.0, "centre": "Si2", "centre's_charge": 2.02, "centre's_neighbours": [{"atoms": "Si2–O8", "group": "O(Si), which leaves", "length_ang": 1.624, "bond_order": 0.73, "charge": -1.02, "hydrogen_bonds_accepted": 0}, {"atoms": "Si2–F1", "group": "F", "length_ang": 1.621, "bond_order": 0.6, "charge": -0.6, "hydrogen_bonds_accepted": 0, "angle_from_the_leaving_atom": 102}, {"atoms": "Si2–F3", "group": "F", "length_ang": 1.597, "bond_order": 0.65, "charge": -0.57, "hydrogen_bonds_accepted": 0, "angle_from_the_leaving_atom": 118}, {"atoms": "Si2–O4", "group": "O(Si)", "length_ang": 1.624, "bond_order": 0.73, "charge": -1.02, "hydrogen_bonds_accepted": 0, "angle_from_the_leaving_atom": 113}, {"atoms": "Si2–F9", "group": "F", "length_ang": 2.321, "bond_order": 0.16, "charge": -0.63, "hydrogen_bonds_accepted": 3, "angle_from_the_leaving_atom": 80}], "other_imaginary_modes_counted_as_real_per_cm": ["96i"]}, {"point": "intermediate 1", "what": "an adduct", "molecules": "Si₃H₄O₃F₃⁻ + 3 H₂O", "free_energy_at_25_C_kJ_per_mol": {"ωB97M-V": -6.0, "PBE0-D3(BJ)": 1.8, "r²SCAN-D4": -6.5, "LC-ωPBE-D3(BJ)": 0.6, "CCSD(T)": 1.3, "ωB97M-V in C-PCM": -6.1}, "energy_without_thermal_terms_by_ωB97M-V_kJ_per_mol": -78.1, "centre": "Si2", "centre's_charge": 1.99, "centre's_neighbours": [{"atoms": "Si2–O8", "group": "O(Si), which leaves", "length_ang": 1.683, "bond_order": 0.63, "charge": -1.01, "hydrogen_bonds_accepted": 1}, {"atoms": "Si2–F1", "group": "F", "length_ang": 1.706, "bond_order": 0.5, "charge": -0.62, "hydrogen_bonds_accepted": 1, "angle_from_the_leaving_atom": 91}, {"atoms": "Si2–F3", "group": "F", "length_ang": 1.636, "bond_order": 0.62, "charge": -0.59, "hydrogen_bonds_accepted": 0, "angle_from_the_leaving_atom": 124}, {"atoms": "Si2–O4", "group": "O(Si)", "length_ang": 1.669, "bond_order": 0.66, "charge": -1.03, "hydrogen_bonds_accepted": 0, "angle_from_the_leaving_atom": 112}, {"atoms": "Si2–F9", "group": "F", "length_ang": 1.711, "bond_order": 0.5, "charge": -0.64, "hydrogen_bonds_accepted": 0, "angle_from_the_leaving_atom": 91}]}, {"point": "saddle 2", "what": "Between the two ends of its descents, Si2–O10 forms.", "unstable_mode_per_cm": "84i", "that_mode_mostly_changes": ["Si2–O10"], "free_energy_at_25_C_kJ_per_mol": {"ωB97M-V": 5.9, "PBE0-D3(BJ)": 16.3, "r²SCAN-D4": 4.5, "LC-ωPBE-D3(BJ)": 15.2, "CCSD(T)": 13.6, "ωB97M-V in C-PCM": 3.0}, "energy_without_thermal_terms_by_ωB97M-V_kJ_per_mol": -65.6, "centre": "Si2", "centre's_charge": 1.98, "centre's_neighbours": [{"atoms": "Si2–O8", "group": "O(Si), which leaves", "length_ang": 1.72, "bond_order": 0.6, "charge": -1.01, "hydrogen_bonds_accepted": 1}, {"atoms": "Si2–F1", "group": "F", "length_ang": 1.665, "bond_order": 0.57, "charge": -0.61, "hydrogen_bonds_accepted": 0, "angle_from_the_leaving_atom": 150}, {"atoms": "Si2–F3", "group": "F", "length_ang": 1.696, "bond_order": 0.52, "charge": -0.63, "hydrogen_bonds_accepted": 0, "angle_from_the_leaving_atom": 88}, {"atoms": "Si2–O4", "group": "O(Si)", "length_ang": 1.665, "bond_order": 0.66, "charge": -1.03, "hydrogen_bonds_accepted": 0, "angle_from_the_leaving_atom": 105}, {"atoms": "Si2–F9", "group": "F", "length_ang": 1.673, "bond_order": 0.54, "charge": -0.63, "hydrogen_bonds_accepted": 0, "angle_from_the_leaving_atom": 88}, {"atoms": "Si2–O10", "group": "OH₂", "length_ang": 3.055, "bond_order": 0.05, "charge": -0.82, "hydrogen_bonds_accepted": 0, "angle_from_the_leaving_atom": 81}]}, {"point": "intermediate 2", "what": "an adduct", "molecules": "Si₃H₆O₄F₃⁻ + 2 H₂O", "free_energy_at_25_C_kJ_per_mol": {"ωB97M-V": -9.7, "PBE0-D3(BJ)": 3.1, "r²SCAN-D4": -12.6, "LC-ωPBE-D3(BJ)": -0.8, "CCSD(T)": 2.7, "ωB97M-V in C-PCM": -11.8}, "energy_without_thermal_terms_by_ωB97M-V_kJ_per_mol": -91.6, "centre": "Si2", "centre's_charge": 1.93, "centre's_neighbours": [{"atoms": "Si2–O8", "group": "O(Si), which leaves", "length_ang": 1.763, "bond_order": 0.53, "charge": -1.01, "hydrogen_bonds_accepted": 1}, {"atoms": "Si2–F1", "group": "F", "length_ang": 1.699, "bond_order": 0.52, "charge": -0.65, "hydrogen_bonds_accepted": 0, "angle_from_the_leaving_atom": 170}, {"atoms": "Si2–F3", "group": "F", "length_ang": 1.712, "bond_order": 0.48, "charge": -0.64, "hydrogen_bonds_accepted": 0, "angle_from_the_leaving_atom": 90}, {"atoms": "Si2–O4", "group": "O(Si)", "length_ang": 1.729, "bond_order": 0.58, "charge": -1.03, "hydrogen_bonds_accepted": 0, "angle_from_the_leaving_atom": 96}, {"atoms": "Si2–F9", "group": "F", "length_ang": 1.689, "bond_order": 0.51, "charge": -0.65, "hydrogen_bonds_accepted": 0, "angle_from_the_leaving_atom": 90}, {"atoms": "Si2–O10", "group": "OH₂", "length_ang": 1.963, "bond_order": 0.36, "charge": -0.69, "hydrogen_bonds_accepted": 0, "angle_from_the_leaving_atom": 86}]}, {"point": "saddle 3", "what": "Between the two ends of its descents, Si2–O8 breaks, H20 moves from O11 to O12, H21 moves from O12 to O10 and H22 moves from O10 to O8.", "unstable_mode_per_cm": "551i", "that_mode_mostly_changes": ["O12–H21", "O10–H21"], "free_energy_at_25_C_kJ_per_mol": {"ωB97M-V": 29.1, "PBE0-D3(BJ)": 33.2, "r²SCAN-D4": 13.4, "LC-ωPBE-D3(BJ)": 32.0, "CCSD(T)": 48.7, "ωB97M-V in C-PCM": 30.3}, "energy_without_thermal_terms_by_ωB97M-V_kJ_per_mol": -44.8, "centre": "Si2", "centre's_charge": 1.91, "centre's_neighbours": [{"atoms": "Si2–O8", "group": "O(Si), which leaves", "length_ang": 1.85, "bond_order": 0.45, "charge": -0.99, "hydrogen_bonds_accepted": 1}, {"atoms": "Si2–F1", "group": "F", "length_ang": 1.707, "bond_order": 0.5, "charge": -0.66, "hydrogen_bonds_accepted": 0, "angle_from_the_leaving_atom": 88}, {"atoms": "Si2–F3", "group": "F", "length_ang": 1.728, "bond_order": 0.48, "charge": -0.64, "hydrogen_bonds_accepted": 0, "angle_from_the_leaving_atom": 87}, {"atoms": "Si2–O4", "group": "O(Si)", "length_ang": 1.764, "bond_order": 0.54, "charge": -1.04, "hydrogen_bonds_accepted": 0, "angle_from_the_leaving_atom": 91}, {"atoms": "Si2–F9", "group": "F", "length_ang": 1.715, "bond_order": 0.5, "charge": -0.66, "hydrogen_bonds_accepted": 0, "angle_from_the_leaving_atom": 176}, {"atoms": "Si2–O11", "group": "OH", "length_ang": 1.773, "bond_order": 0.53, "charge": -0.87, "hydrogen_bonds_accepted": 1, "angle_from_the_leaving_atom": 91}], "other_changing_bonds": [{"atoms": "O8–H22", "length_ang": 1.489, "bond_order": 0.2}, {"atoms": "O10–H21", "length_ang": 1.159, "bond_order": 0.47}, {"atoms": "O10–H22", "length_ang": 1.044, "bond_order": 0.63}, {"atoms": "O11–H20", "length_ang": 1.476, "bond_order": 0.22}, {"atoms": "O12–H20", "length_ang": 1.045, "bond_order": 0.62}, {"atoms": "O12–H21", "length_ang": 1.264, "bond_order": 0.37}]}, {"point": "the products' complex", "molecules": "Si₃H₆O₄F₃⁻ + 2 H₂O", "free_energy_at_25_C_kJ_per_mol": {"ωB97M-V": -27.4, "PBE0-D3(BJ)": -21.7, "r²SCAN-D4": -32.4, "LC-ωPBE-D3(BJ)": -19.3, "CCSD(T)": -20.5, "ωB97M-V in C-PCM": -33.2}, "energy_without_thermal_terms_by_ωB97M-V_kJ_per_mol": -102.8, "centre": "Si2", "centre's_charge": 1.99, "centre's_neighbours": [{"atoms": "Si2–O8", "group": "OH(Si), which leaves", "length_ang": 3.594, "bond_order": 0, "charge": -0.9, "hydrogen_bonds_accepted": 1}, {"atoms": "Si2–F1", "group": "F", "length_ang": 1.643, "bond_order": 0.59, "charge": -0.6, "hydrogen_bonds_accepted": 0}, {"atoms": "Si2–F3", "group": "F", "length_ang": 1.698, "bond_order": 0.51, "charge": -0.65, "hydrogen_bonds_accepted": 0}, {"atoms": "Si2–O4", "group": "O(Si)", "length_ang": 1.668, "bond_order": 0.66, "charge": -1.03, "hydrogen_bonds_accepted": 0}, {"atoms": "Si2–F9", "group": "F", "length_ang": 1.721, "bond_order": 0.48, "charge": -0.64, "hydrogen_bonds_accepted": 0}, {"atoms": "Si2–O11", "group": "OH", "length_ang": 1.668, "bond_order": 0.69, "charge": -0.89, "hydrogen_bonds_accepted": 1}]}], "barrier": {"at_25_C_kJ_per_mol": {"ωB97M-V": 38.9, "PBE0-D3(BJ)": 33.2, "r²SCAN-D4": 26.0, "LC-ωPBE-D3(BJ)": 32.8, "CCSD(T)": 48.7, "ωB97M-V in C-PCM": 42.2}, "range_over_the_methods_kJ_per_mol": 22.7, "that_range_as_percent_of_ωB97M-V's_barrier": 58, "by_ωB97M-V_it_runs": "from intermediate 2 to saddle 3", "its_parts_by_ωB97M-V_kJ_per_mol": {"energy_in_a_vacuum": 97.2, "the_continuum": -50.4, "zero_point_energy": -12.2, "thermal_enthalpy": -4.2, "minus_T_times_entropy": 8.4}, "the_same_rise_by_the_structures'_B3LYP-D4_kJ_per_mol": 27.8}, "rates": [{"celsius": 25, "barrier_by_ωB97M-V_kJ_per_mol": 38.9, "log10_of_the_rate_per_second_with_1_mol_per_L_of_etchant": {"ωB97M-V": 6.0, "PBE0-D3(BJ)": 7.0, "r²SCAN-D4": 8.2, "LC-ωPBE-D3(BJ)": 7.0, "CCSD(T)": 4.3, "ωB97M-V in C-PCM": 5.4}, "log10_of_the_dilute_rate_constant_from_the_separate_reactants_by_ωB97M-V_L_per_mol_s": 7.7}, {"celsius": 80, "barrier_by_ωB97M-V_kJ_per_mol": 42.7, "log10_of_the_rate_per_second_with_1_mol_per_L_of_etchant": {"ωB97M-V": 6.5, "PBE0-D3(BJ)": 5.9, "r²SCAN-D4": 8.8, "LC-ωPBE-D3(BJ)": 6.1, "CCSD(T)": 3.6, "ωB97M-V in C-PCM": 6.4}}], "no_reactants'_complex": "By ωB97M-V at 25 °C, the lowest that was found lies above both the separate reactants and a saddle or held point that leads on from it, so it's left out, and the path starts from the separate reactants.", "net_reaction": {"about": "That bond's reaction with the neutral reagent, between separate molecules in the continuum with no explicit water, each at 1 mol/L but for water, which is pure. Against eight measured equilibria, ωB97M-V's net reactions are 28 kJ/mol (109%) too favourable for the four in which HF replaces a borate's OH, and 6 (47%) off on average for the rest. Against the NBS tables (Wagman et al., J. Phys. Chem. Ref. Data 11, Suppl. 2, 1982), ωB97M-V in SMD hydrates a lone HF 14 kJ/mol (43%) too weakly, and a water 4 kJ/mol (16%) too strongly, which by itself makes the side with HF too high.", "smiles": "F + F[Si]1(F)O[SiH2]O[SiH2]O1 >> O[SiH2]O[SiH2]O[Si](F)(F)F", "free_energy_at_25_C_kJ_per_mol": {"ωB97M-V": -10.3, "PBE0-D3(BJ)": -9.9, "r²SCAN-D4": -16.9, "LC-ωPBE-D3(BJ)": -7.0, "CCSD(T)": -9.5, "ωB97M-V in C-PCM": -7.5}, "energy_without_thermal_terms_by_ωB97M-V_kJ_per_mol": -42.1}, "other_saddles_or_held_points": {"about": "These are the structures' own B3LYP-D4 energies, with no thermal terms, above the separate reactants. None is on the paths above.", "list": [{"between": ["intermediate 2", "a side reaction's product"], "is_a_saddle": true, "energy_kJ_per_mol": -38.6, "changing_bonds_ang": ["Si–O 1.91", "O–H 1.28", "O–H 1.15", "O–H 1.62"]}, {"between": ["the products' complex", "an adduct"], "is_a_saddle": true, "energy_kJ_per_mol": -28.0, "changing_bonds_ang": ["Si–O 1.85", "O–H 1.56", "O–H 1.56", "O–H 1.03", "O–H 1.19", "O–H 1.23", "O–H 1.03"]}, {"between": ["the products' complex", "a side reaction's product"], "is_a_saddle": true, "energy_kJ_per_mol": -27.1, "changing_bonds_ang": ["Si–O 1.84", "O–H 1.58", "O–H 1.57", "O–H 1.02", "O–H 1.19", "O–H 1.23", "O–H 1.02"]}, {"between": ["intermediate 2", "an adduct"], "is_a_saddle": true, "energy_kJ_per_mol": -22.1, "changing_bonds_ang": ["Si–F 2.15", "F–H 1.12", "O–H 1.23"]}, {"between": ["an adduct", "an adduct"], "is_a_saddle": true, "energy_kJ_per_mol": -18.2, "changing_bonds_ang": ["Si–F 2.13", "F–H 1.13", "O–H 1.22"]}]}, "starts_in_the_search": 10434, "series": ["SiF₂ in a ring of O and SiH₂, in which what changes is the ring's size", "SiF₂–O in the ring SiF₂O(SiH₂O)₂ with each etchant"], "structures_ang": {"the separate cluster": ["F -2.806 -0.756 0.411", "Si -1.591 0.265 0.480", "F -2.207 1.591 1.102", "O -0.420 -0.311 1.424", "Si 1.194 -0.640 1.142", "O 1.447 -0.240 -0.437", "Si 0.514 0.356 -1.658", "O -1.006 0.550 -0.993", "H 2.010 0.212 2.021", "H 1.424 -2.079 1.348", "H 0.427 -0.621 -2.755", "H 1.014 1.671 -2.086"], "saddle 1": ["F -1.727 -2.654 1.866", "Si -0.901 -1.414 1.227", "F -0.434 -0.751 2.603", "O -2.036 -0.650 0.352", "Si -1.891 -0.112 -1.214", "O -0.615 -0.913 -1.887", "Si 0.623 -1.802 -1.254", "O 0.212 -2.166 0.315", "F 0.326 0.420 0.504", "O 1.379 2.093 -1.311", "O -0.794 2.479 1.767", "O 2.740 0.102 1.583", "H -3.120 -0.509 -1.927", "H -1.696 1.345 -1.264", "H 1.899 -1.073 -1.317", "H 0.703 -3.077 -1.990", "H 0.971 1.471 -0.666", "H 0.630 2.453 -1.808", "H -1.010 3.113 1.069", "H -0.376 1.721 1.292", "H 3.272 -0.291 0.876", "H 1.845 0.216 1.182"], "intermediate 1": ["F 1.031 0.370 1.817", "Si 0.545 -1.221 1.441", "F 1.786 -1.736 2.375", "O -0.999 -0.940 2.008", "Si -2.380 -1.146 1.141", "O -1.964 -1.146 -0.461", "Si -0.540 -1.182 -1.294", "O 0.674 -0.904 -0.207", "F 0.188 -2.865 1.124", "O 0.644 2.711 -1.788", "O -0.667 2.301 0.665", "O 2.600 0.879 -1.134", "H -3.290 -0.015 1.404", "H -3.028 -2.434 1.466", "H -0.527 -0.097 -2.292", "H -0.387 -2.502 -1.937", "H 1.390 2.088 -1.609", "H 0.127 2.275 -2.483", "H -0.244 2.466 -0.207", "H -0.077 1.657 1.098", "H 3.134 1.211 -0.396", "H 1.985 0.229 -0.728"], "saddle 2": ["F -0.791 2.110 1.527", "Si 0.152 0.889 0.900", "F -0.211 0.018 2.309", "O 1.723 1.294 1.274", "Si 2.962 0.310 1.703", "O 2.575 -1.228 1.236", "Si 1.236 -1.864 0.502", "O 0.274 -0.607 0.061", "F -0.001 1.649 -0.583", "O -2.821 0.351 0.444", "O -0.459 -0.562 -2.608", "O -2.931 0.579 -2.321", "H 3.160 0.322 3.168", "H 4.190 0.739 1.003", "H 1.647 -2.580 -0.723", "H 0.569 -2.783 1.446", "H -2.775 1.238 0.831", "H -0.525 -1.500 -2.842", "H -0.174 -0.555 -1.664", "H -2.043 0.183 -2.506", "H -2.893 0.501 -0.528", "H -2.865 1.495 -2.630"], "intermediate 2": ["F -0.615 2.319 1.678", "Si -0.097 0.944 0.823", "F -0.317 0.013 2.243", "O 1.578 1.216 1.153", "Si 2.688 0.183 1.727", "O 2.316 -1.350 1.213", "Si 0.977 -1.851 0.378", "O 0.142 -0.536 -0.104", "F -0.082 1.846 -0.605", "O -2.014 0.657 0.511", "O -0.269 -0.432 -2.779", "O -2.760 0.286 -1.980", "H 2.733 0.165 3.209", "H 4.024 0.542 1.200", "H 1.420 -2.592 -0.825", "H 0.187 -2.749 1.250", "H -2.538 1.404 0.842", "H -0.023 -0.405 -1.818", "H 0.217 0.298 -3.189", "H -1.908 0.011 -2.408", "H -3.354 -0.475 -2.075", "H -2.305 0.506 -0.445"], "saddle 3": ["F 1.022 -1.969 0.233", "Si 1.218 -0.366 -0.319", "F 1.110 -0.900 -1.959", "O 1.402 1.309 -0.844", "Si 0.772 2.080 -2.114", "O -0.787 1.555 -2.348", "Si -1.539 0.290 -1.595", "O -0.626 -0.217 -0.340", "F 2.915 -0.603 -0.374", "O -1.767 -1.401 1.584", "O 1.287 0.154 1.374", "O -0.013 -0.997 3.191", "H 0.727 3.537 -1.846", "H 1.519 1.845 -3.374", "H -2.841 0.763 -1.065", "H -1.785 -0.771 -2.599", "H 0.435 -1.819 3.447", "H -2.574 -0.912 1.817", "H 1.247 1.118 1.445", "H 0.599 -0.520 2.492", "H -0.986 -1.262 2.429", "H -1.335 -0.915 0.767"], "the products' complex": ["F 3.597 0.596 0.309", "Si 2.034 0.099 0.200", "F 2.454 -1.315 1.041", "O 1.574 -0.791 -1.133", "Si 0.828 -0.412 -2.539", "O -0.617 0.322 -2.271", "Si -1.414 1.475 -1.416", "O -1.403 1.148 0.196", "F 1.677 1.568 -0.622", "O -0.167 -1.326 3.031", "O 0.908 0.534 1.352", "O -2.355 -1.197 1.356", "H 1.674 0.468 -3.374", "H 0.546 -1.682 -3.239", "H -0.815 2.796 -1.700", "H -2.832 1.431 -1.824", "H -2.305 -1.905 0.695", "H -0.524 1.030 0.660", "H -1.000 -1.335 2.497", "H 0.667 -0.154 2.020", "H -0.424 -0.970 3.895", "H -2.104 -0.379 0.868"]}, "run_times": ["search by a learned potential (OrbMol-v2) plus a model of solvation, 4 runs (10 to 22 atoms): 17 to 1,238 s each on 16 vCPUs (AMD EPYC, Intel Xeon).", "convergence of saddles, with the descents to their ends, by B3LYP-D4 in C-PCM water, in PySCF, 12 runs (22 atoms): 247 to 1,446 s each on 8 vCPUs (AMD EPYC, Intel Xeon).", "relaxation of the lowest candidates by B3LYP-D4 in C-PCM water, in PySCF, 5 runs (14 to 22 atoms): 296 to 487 s each on 8 vCPUs (AMD EPYC, Intel Xeon).", "vibrations by B3LYP-D4 in C-PCM water, in PySCF, 9 runs (12 to 22 atoms): 109 to 815 s each on 16 vCPUs (AMD EPYC, Intel Xeon).", "def2-TZVPD single points in PySCF, in four functionals in SMD water, and in ωB97M-V also in C-PCM and a vacuum, 13 runs (2 to 22 atoms): 11 to 1,424 s each on 4 vCPUs (AMD EPYC, Intel Xeon).", "relaxation of the lowest candidates by B3LYP-D4 in C-PCM water, in PySCF, 3 runs (2 to 12 atoms): 12 to 149 s each on 4 vCPUs (AMD EPYC, Intel Xeon).", "vibrations by B3LYP-D4 in C-PCM water, in PySCF, 2 runs (2 to 10 atoms): 7 to 75 s each on 4 vCPUs (AMD EPYC, Intel Xeon).", "search by a learned potential (OrbMol-v2) plus a model of solvation (2 atoms): 11 s on 4 vCPUs (AMD EPYC)."]}